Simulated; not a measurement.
{"formula": "Cs2Sc2NpS6", "space_group": "C2/m", "property": "magnetic ordering temperature, exchange couplings and magnons", "method": {"name": "r²SCAN linear response, with a classical Monte Carlo", "program": "The DFT code and UppASD 6.0.2", "known_error": "Our tests had too few crystals with such spins to give its error."}, "notes": ["These values belong to the calculated collinear order, which may well not be the real one, and another order would have others.", "The spins are turned slightly, with all the electrons free to relax, and the energy is mapped on E = −Σ J e·e over pairs of unit vectors, so a positive J favours parallel spins.", "The response is on a k-mesh of 45 points, with 232 empty bands and a smearing of 0.05 eV.", "The Curie–Weiss temperature is much rougher than an ordering temperature, and can have the wrong sign where couplings compete.", "With the same couplings, quantum spins S would have mean-field and Curie–Weiss temperatures (S + 1)/S times as large as these classical ones.", "The remaining notes are on the crystal's structure and ground state.", "A partly filled 5f shell has several states in r²SCAN, and a calculation can end in one that is up to 0.1 eV per atom above the lowest, with another gap and another ranking of the magnetic orders.", "The ground state's moments on neptunium are the spins alone, without the orbital moments that spin–orbit coupling brings. The real moments on neptunium, and their order, may be quite different, or they may vanish.", "r²SCAN puts the filled 5f levels of neptunium too high and the empty ones too low, so the real gap may be much wider than r²SCAN's.", "With spin–orbit coupling a gap in r²SCAN+rVV10 is usually too narrow, so it needn't be nearer the real one than the gap without.", "r²SCAN+rVV10 can choose the wrong magnetic order, or give one to a crystal that really has none."], "caution": "Some of these results are doubtful; see the notes after them.", "values": {"neel_temperature_K": null}, "structure": {"cell": {"a": 6.658, "b": 11.584, "c": 8.44, "beta": 105.23}, "sites": [["Cs", "4g", 0, 0.1664, 0], ["Sc", "4h", 0, 0.3334, 0.5], ["Np", "2c", 0, 0, 0.5], ["S", "4i", 0.2855, 0, 0.3254], ["S", "8j", 0.2288, 0.1711, 0.6737]], "relaxed_in": "r²SCAN+rVV10", "starting_structure": "a calculated one from the Alexandria database"}, "ground_state": {"method": "r²SCAN+rVV10", "program": "dft", "energy_above_hull_meV_per_atom": 0, "magnetic_order": "antiferromagnetic", "kind_of_order_is_decided_in_this_method": false}, "notes_on_the_results": {"notes": ["Because of the f moments of Np, none of the figures below is given as a value.", "In this calculation it is an insulator. Its spins are Np 3.00 μB, with what they induce around them. Spin–orbit coupling is left out, and the functional describes the f moments of Np badly, so what follows may be far from the truth.", "The chief couplings in meV, each with the first atom's number of such neighbours and how their spins lie: Np–Np −0.14 (2 at 6.66 Å, opposed), −0.17 (4 at 6.68 Å, half opposed).", "All of one atom's couplings add up to: Np +0.32 meV. In such a sum each counts as positive where it favours this order. The model fades them out between 7 and 14 Å, and each sum is of the faded ones, though the chief couplings are given whole. Pairs that the crystal's symmetry relates have different couplings in this order, which no Heisenberg model on a rigid lattice would give. The couplings are therefore averaged, and then add up to: Np +0.29 meV. In the model, parallel spins lie 0.64 meV per spin above this order, with the structure held.", "Cooled in UppASD, the model ends in a spiral or canted state, 0.08 meV per spin below this order. That gain is 35.5% of the cooled state's energy. In that state the Np–Np pairs at 6.66 Å that are opposed in this order have a mean cosine of −0.22, and the Np–Np pairs at 6.68 Å that are parallel in this order have a mean cosine of −0.65. That is for the averaged couplings. With those that were calculated, a small turn lowers this order's energy markedly, so a canted state or another order may lie lower.", "In a classical Monte Carlo (UppASD) the cooled state orders at 0.53 K, against 1.7 K in mean field. That state isn't the collinear order that was calculated. Couplings from small turns may not hold so far from the calculated order, so they suggest only that turning some spins would lower it. The Curie–Weiss temperature is −3.8 K for these classical spins.", "In our tests this response put near neighbours' couplings up to about 4 meV too far in favour of the order that it started from. With couplings as weak as these, that can decide whether the order is stable, and raise its temperature and its magnons' energies and speeds.", "The remaining notes are on the crystal's structure and ground state.", "The magnetic order is undecided, since the orders that were compared may have ended in different structures or states."]}, "run_times": {"this_property": ["r²SCAN single point (22 atoms, 24 k-points, spin-polarised, light settings): 30 s on 16 vCPUs (AMD EPYC).", "r²SCAN single point with exchange couplings (22 atoms, 45 k-points, spin-polarised): 9.3 min on 32 vCPUs (Intel Xeon).", "UppASD, classical Heisenberg Monte Carlo temperature scan with the model's ground state (2 spins and 38 couplings per cell, supercells of some thousands of spins): 43 s on 16 vCPUs (AMD EPYC).", "Together these used 5.3 vCPU-hours."]}}